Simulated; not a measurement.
{"formula": "CaTiSiO5", "space_group": "C2/c", "property": "lattice thermal conductivity", "of": {"temperature_K": 300}, "method": {"name": "the phonons' Boltzmann equation with three-phonon, four-phonon and isotope scattering, and wave-like tunnelling between branches, on forces from r²SCAN", "program": "The DFT code, phono3py 4.13 and FourPhonon 1.3, with our own scripts for the force constants", "known_error": "In our test of r²SCAN near 300 K on 7 crystals with such strongly damped phonons, it was typically a factor of 1.4 from the measured value, and mostly too low."}, "notes": ["The conductivity is a mean over directions, for the perfect lattice as it is at 0 K, whether or not that survives to this temperature.", "The force constants were fitted to the forces in 86 randomly displaced supercells, with Born charges found by perturbation theory with r²SCAN.", "The strongest bonds set the cubic forces' share, which says little of a loosely held atom.", "The carriers' medians are weighted by the heat that each mode carries, and that of the free path needn't be the product of the other two. These medians follow whichever modes still carry the heat, so more scattering can raise them.", "Branches are counted from the lowest at each wavevector.", "The phonons' mesh has 490 wavevectors, and a listed mode's share of the heat is that of all its equivalent wavevectors together. The modes nearest Γ also stand for the longer waves that the mesh misses, so their shares, and those of the lowest frequencies, depend on the mesh.", "Tunnelling between branches is in the conductivity, and is left out of the shares of the heat and of the medians.", "The grains' walls are taken to scatter every phonon. The values by axis within one grain have the bulk crystal's tunnelling.", "An element's sites are numbered in the order in which the structure lists them.", "Wavevectors q are in the reciprocal axes of the conventional cell.", "The remaining notes are on the crystal's structure and ground state.", "A measured crystal that otherwise matches it is reported with a distortion to a lower symmetry, which the calculated one lacks.", "In a wide-gap oxide of Ti, V, Nb, Ta, Mo or W, the gap in r²SCAN is typically 0 to 15% below the measured edge of absorption, by our tests."], "caution": "Some of these results are doubtful; see the notes after them.", "structure": {"cell": {"a": 6.574, "b": 8.698, "c": 7.038, "beta": 113.81}, "sites": [["Ca", "4e", 0, 0.3296, 0.25], ["Ti", "4a", 0, 0, 0], ["Si", "4e", 0, 0.681, 0.25], ["O", "4e", 0, 0.0702, 0.25], ["O", "8f", 0.1013, 0.2125, 0.6169], ["O", "8f", 0.1853, 0.4352, 0.9102]], "relaxed_in": "r²SCAN", "starting_structure": "a measured one from the Crystallography Open Database"}, "values": {"conductivity_W_per_m_K": 3.4, "conductivity_by_axis_W_per_m_K": {"a": 3.6, "b": 2.7, "c": 3.5}, "principal_conductivities_W_per_m_K": [2.7, 3.2, 4.3], "isotopically_pure_conductivity_W_per_m_K": 3.4, "conductivity_in_100_nm_grains_W_per_m_K": 3.0, "conductivity_by_axis_within_one_100_nm_grain_W_per_m_K": {"a": 3.0, "b": 2.5, "c": 3.2}, "frequency_below_which_heat_is_carried_in_100_nm_grains_cm-1": {"50%": 149, "90%": 496}, "percent_of_heat_by_the_lowest_three_branches_in_100_nm_grains": 35, "lattice_thermal_diffusivity_mm2_per_s": 1.4, "isochoric_heat_capacity_MJ_per_m3_K": 2.52, "heat_carriers": {"median_free_path_nm": 3.5, "median_speed_km_per_s": 3.5, "median_lifetime_ps": 1.2, "percent_of_heat_capacity_that_carries_half_the_heat": 3.1}, "frequency_below_which_heat_is_carried_cm-1": {"50%": 133, "90%": 437}, "percent_of_heat_by_frequency_cm-1": {"0 to 100": 39, "100 to 200": 27, "200 to 300": 14, "300 to 400": 9, "400 to 500": 3, "500 to 600": 3, "600 to 700": 3, "over 700": 2}, "percent_of_heat_by_branch": {"1": 17, "2": 17, "3": 9, "4": 6, "5": 7, "6": 3, "7 to 48": 41}, "modes_that_carry_the_most_heat": [{"branch": 2, "at": "q = (0, 0, 1/7)", "equivalent_wavevectors": 2, "frequency_cm-1": 39, "speed_km_per_s": 6.0, "lifetime_ps": 16, "percent_of_heat": 3.6}, {"branch": 1, "at": "q = (0, 0, 1/7)", "equivalent_wavevectors": 2, "frequency_cm-1": 28, "speed_km_per_s": 4.3, "lifetime_ps": 29, "percent_of_heat": 3.3}, {"branch": 2, "at": "q = (1/7, 0, 0)", "equivalent_wavevectors": 2, "frequency_cm-1": 39, "speed_km_per_s": 4.8, "lifetime_ps": 21, "percent_of_heat": 3.1}, {"branch": 1, "at": "q = (1/7, 0, 0)", "equivalent_wavevectors": 2, "frequency_cm-1": 31, "speed_km_per_s": 3.7, "lifetime_ps": 27, "percent_of_heat": 2.5}, {"branch": 1, "at": "q = (1/7, 0, −1/7)", "equivalent_wavevectors": 2, "frequency_cm-1": 30, "speed_km_per_s": 4.0, "lifetime_ps": 20, "percent_of_heat": 2.1}, {"branch": 2, "at": "q = (1/7, 0, −1/7)", "equivalent_wavevectors": 2, "frequency_cm-1": 43, "speed_km_per_s": 6.4, "lifetime_ps": 6.2, "percent_of_heat": 1.6}, {"branch": 1, "at": "q = (1/7, 1/5, −1/7)", "equivalent_wavevectors": 4, "frequency_cm-1": 50, "speed_km_per_s": 4.2, "lifetime_ps": 8.1, "percent_of_heat": 1.6}, {"branch": 3, "at": "q = (1/7, 0, 0)", "equivalent_wavevectors": 2, "frequency_cm-1": 69, "speed_km_per_s": 8.0, "lifetime_ps": 3.9, "percent_of_heat": 1.6}], "heat_capacity_weighted_anharmonic_linewidth_percent_of_frequency": 4.0, "cubic_forces_at_classical_thermal_displacements_percent_of_harmonic": 13, "four_phonon_percent_of_heat_carrying_phonons_scattering": 14, "tunnelling_percent_of_conductivity": 24}, "measured": ["Measured on CaTiSiO5 (sphene): thermal conductivity 2.33 W/(m K) (298 K).", "Measured on CaTiSiO5 (sphene): thermal conductivity 2.34 W/(m K).", "Measured on CaTiSiO5 (titanite, P21/c): thermal conductivity 2.3 W/(m K) (298 K, average of literature measurements, mostly 20-35 C).", "Measured on CaTiSiO5 (titanite, P21/c): thermal conductivity 2.34 W/(m K) (293 K)."], "ground_state": {"method": "r²SCAN", "program": "dft", "energy_above_hull_meV_per_atom": 0, "magnetic_order": "none"}, "notes_on_the_results": {"notes": ["The direction of the lowest principal value lies along b.", "The conductivity would be 22% higher without four-phonon scattering, and 1% lower in the relaxation-time approximation.", "Our own correction for the longest sound waves, which phono3py's mesh samples poorly, gives 9% of the conductivity.", "Tunnelling isn't calculated again for the mean values without four-phonon scattering, with one isotope of each element and in grains, but is held at 0.82 W/(m K).", "By the fitted force constants, the lowest optical mode at Γ is 83 cm⁻¹, moving the atoms mostly along c, with 73% of its kinetic energy on Ca and 25% on O (18% on O3); and the lowest mode of the waves that double the cell, at q = (1/2, 1/2, 0), is 67 cm⁻¹, moving the atoms mostly along c, with 68% of its kinetic energy on Ca, 19% on Ti and 12% on O. But a separate calculation by frozen waves gave 46 cm⁻¹ for the lowest mode of the waves that double the cell. So at least one of the two calculations is off there, and the conductivity may be too.", "At 300 K its phonons are strongly damped. Heat then also shifts their frequencies, which is left out, and can change the value by a third or more.", "A separate calculation of its harmonic spectrum, by frozen waves, found no imaginary mode at its own wavevectors.", "The remaining notes are on the crystal's structure and ground state.", "The crystal's relaxation began in space group P2_1/c with 32 atoms in the primitive cell, and ended within 0.03 Å of the higher symmetry of space group C2/c."]}, "run_times": {"this_property": ["Drawing of randomly displaced supercells: 3 s on 4 vCPUs (AMD EPYC).", "r²SCAN single point, 70 runs: from 9 s (80 atoms, 4 k-points) to 39 s (80 atoms, 2×2×2 k-mesh) on 16 vCPUs, summing to 16 min.", "r²SCAN single point, 20 runs: from 22 s to 34 s (both of those: 48 atoms, 2×2×2 k-mesh) on 4 vCPUs (AMD EPYC), summing to 8.9 min.", "r²SCAN DFPT permittivity and Born charges with their ground state (16 atoms, 48 k-points, further k-points of its own for the field's response): 19 s on 16 vCPUs (AMD EPYC).", "phono3py and FourPhonon, phonon Boltzmann transport with three-phonon scattering and randomly sampled four-phonon processes, after a fit of force constants to given forces (16 atoms, 490 three-phonon q-points): 7.4 min on 16 vCPUs (Intel Xeon).", "Together these used 6.9 vCPU-hours."]}}